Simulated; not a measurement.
{"series": "The residual resistivity of Ta (bcc) with P on sites of Ta", "what_changes": "their number", "about": "These values are gathered from the members' own records, and the series may have further members that aren't given here. A pair of members is compared in the methods that have both. The methods disagree on it if two put it in opposite orders, each by more than any stated margin, and it's otherwise too close to tell if one is within that margin. Signs are counted likewise. A percentage is null where the mean size is within the margin. Agreement between methods doesn't show that they're right.", "quantities": [{"quantity": "the residual resistivity, in µΩ·cm", "methods_and_checks": ["The Kubo–Greenwood formula on plane-wave DFT in VASP, with our own extrapolation from an added scattering rate η to none, in three random supercells of about 200 sites, with their atoms at rest after relaxations by a learned potential and then PBEsol. The cells' scatter leaves a value unsure by several per cent or more, in all the methods alike, so close members' order is unsure. We didn't calculate whether a crystal would hold so much disorder. We compared about 680 of our results with about 3 defects for each 100 sites, in PBEsol, with the dilute limit by another method and program, which they needn't match exactly. In hosts with ample carriers, about 530 defects with no spin gave a median of 0.99 times that limit, with four fifths between 0.78 and 1.22 times, and all between 0.3 and 2.5. Another 70 weak scatterers, whose limit is under 5 µΩ·cm, gave 0.8 to 2.3 times, and 34 that were run with spin 0.2 to 1.9. In semimetals and other hosts with few carriers, 46 gave 0.1 to 3.3 times. That leaves out the cases that we call unresolved and ten whose guests lay in another place, and no larger amount was compared. The functionals share these errors, so their spread is no bound on them. This method narrowly passed its lab check on crystals. r²SCAN (or PBEsol, for three with moments) was off by a factor of 1.32 on average, where our limit for passing is 1.35, against the measured residual resistivities of 21 crystals with 2 to 26% of vacancies or solutes. It gave 0.6 to 1.3 times the measured value, but 3.5 times for one nitride whose perfect crystal is unstable. It put in the right order all ten pairs that differ only in amount, and whose measured values differ by over 20%. None had interstitials or exchanged atoms, and none was of NiAl, TiN, Ru, Mo, Rh or Ir."], "members": [{"member": "3.0 for each 100 of all its sites", "r²SCAN": 20.2, "PBEsol": 19.8, "LDA": 19.8}, {"member": "6.0 for each 100 of all its sites", "r²SCAN": 44.6, "PBEsol": 43.0, "LDA": 42.4}, {"member": "12.0 for each 100 of all its sites", "note": "In the relaxation up to 21% of a cell's atoms on sites moved by over 0.6 Å, so the lattice has partly rebuilt itself, and the name says only how it began.", "r²SCAN": 95.0, "PBEsol": 90.0, "LDA": 87.9}], "agreement": {"margin": 2.0, "all methods": {"on_each_member's_sign": {"agree": 3, "disagree": 0}, "on_each_pair's_order": {"agree": 3, "disagree": 0}}, "PBEsol against r²SCAN": {"on_each_member's_sign": {"agree": 3, "disagree": 0}, "on_each_pair's_order": {"agree": 3, "disagree": 0}, "mean_difference": -2.33, "mean_absolute_difference_as_percent_of_the_mean_size": 4.4, "mean_absolute_difference_in_changes_between_members_as_percent_of_their_mean_size": 6.1}, "LDA against r²SCAN": {"on_each_member's_sign": {"agree": 3, "disagree": 0}, "on_each_pair's_order": {"agree": 3, "disagree": 0}, "mean_difference": -3.23, "mean_absolute_difference_as_percent_of_the_mean_size": 6.1, "mean_absolute_difference_in_changes_between_members_as_percent_of_their_mean_size": 9.0}}}]}